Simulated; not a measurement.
{"formula": "Na2BaSnTe4", "space_group": "I-42m", "property": "spin–orbit splittings at the band edges", "method": {"name": "r²SCAN with spin–orbit coupling", "program": "dft", "known_error": "In our tests on 11 semiconductors with no atom heavier than tellurium, r²SCAN's split-off energies were typically 5% under the measured ones (in Carrier and Wei, arXiv:cond-mat/0403409), while its gaps are usually too narrow, and its spin splittings have had only one test against measurement (Sakano et al., arXiv:1205.3005)."}, "notes": ["The bands, and so the gap, were made self-consistent with spin–orbit coupling, with no atom moved.", "Coordinates of k are in the reciprocal axes of the conventional cell.", "The remaining notes are on the crystal's structure and ground state.", "Without spin–orbit coupling, a narrow gap in r²SCAN+rVV10 of a compound of Sb, Te, Hg or Tl can be too wide as well as too narrow."], "structure": {"cell": {"a": 7.946, "c": 8.451}, "sites": [["Na", "4c", 0, 0.5, 0], ["Ba", "2a", 0, 0, 0], ["Sn", "2b", 0, 0, 0.5], ["Te", "8i", 0.205, 0.205, 0.3189]], "relaxed_in": "r²SCAN+rVV10", "starting_structure": "a calculated one, made by putting other elements into a structure from the Materials Project or the Crystallography Open Database and relaxing it with the learned potential PET-OMat"}, "values": {"r²SCAN_gap_without_the_coupling_eV": 0.76, "r²SCAN_gap_with_the_coupling_eV": 0.77, "valence_top_at": "zone-boundary point k = (0, 0, 1)", "conduction_bottom_at": "zone-boundary point k = (0, 0, 1)", "valence_spin_splitting_meV": 3, "valence_spin_splitting_coefficient_α_eV_Å": 0.13, "conduction_spin_splitting_meV": 0, "conduction_spin_splitting_coefficient_α_eV_Å": 0.05}, "ground_state": {"method": "r²SCAN+rVV10", "program": "dft", "energy_above_hull_meV_per_atom": 0, "magnetic_order": "none"}, "notes_on_the_results": {"notes": ["Without the coupling, the valence edge at the zone-boundary point k = (0, 0, 1) has three levels within 539 meV. With it, the second pair of levels there lies 468 meV lower than the first, and the third 795 meV lower. The closest fit to one threefold level has a split-off energy of 419 meV. That doesn't count as a value, since levels so far apart may be unrelated, and fit by chance.", "Without the coupling, the conduction edge isn't a threefold level that lies clear of the other bands, so it gets no split-off energy.", "Spins at the valence edge: the band's two branches lie 3.0 meV apart. The edge lies 0.012 Å⁻¹ from the zone-boundary point k = (0, 0, 1), where time reversal makes them meet, and under 1 meV higher than the band there. Near that point they part by 2αk, with a linear coefficient α of 0.13 eV Å across [0 0 1] and next to nothing along it. The spins turn the opposite way to k as k goes round the point, in Dresselhaus's pattern. Their component along any one axis makes up at most 50% of their squared length, with each direction of k weighted by its splitting squared. Rashba's pattern makes up 0% of the spins' squared length, with the same weights.", "Spins at the conduction edge: the band's two branches lie within 1 meV of each other. Near the zone-boundary point k = (0, 0, 1) they part by 2αk, with a linear coefficient α of 0.05 eV Å across [0 0 1] and next to nothing along it. The spins turn the opposite way to k as k goes round the point, in Dresselhaus's pattern. Their component along any one axis makes up at most 50% of their squared length, with each direction of k weighted by its splitting squared. Rashba's pattern makes up 0% of the spins' squared length, with the same weights."]}, "run_times": {"this_property": ["r²SCAN single point, 2 runs (8 atoms): 11 s (32 k-points) and 31 s (192 k-points) on 4 vCPUs (Intel Xeon).", "r²SCAN single point with band energies, 2 runs (8 atoms, 5×5×5 k-mesh): 24 s (bands at 3 k-points) and 38 s (bands at 59 k-points) on 4 vCPUs (Intel Xeon).", "r²SCAN+SOC single point with band energies (8 atoms, 4×4×4 k-mesh, with a search for the band edges over many further k-points): 38 s on 16 vCPUs (Intel Xeon).", "Together these used 17 vCPU-minutes."]}}